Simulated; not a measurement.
{"formula": "Ag3In", "space_group": "Pm-3m", "property": "pair of antisites", "of": {"defect": "Ag and In on each other's sites", "charge": 0}, "method": {"name": "r²SCAN supercell, relaxed in a fixed cell", "program": "dft", "known_error": "It wasn't checked against measurement; in seven tests a larger cell changed it by up to 0.34 eV, and may change it by more where the two atoms aren't neighbours or leave their sites."}, "notes": ["Two nearby atoms of unlike elements, from among Ag and In, were exchanged in a supercell of 48 atoms that repeats every 10.3 Å, and all atoms were relaxed in the fixed cell.", "The remaining notes are on the crystal's structure and ground state.", "A real form can lie above another if it is made at high pressure or temperature. DFT can also misrank two forms, as r²SCAN puts rutile above anatase, and hcp Co above bcc."], "caution": "The crystal's structure or ground state is in some doubt; see the notes after the results.", "values": {"energy_to_exchange_two_nearby_atoms_eV": 0.17}, "structure": {"cell": {"a": 4.186}, "sites": [["Ag", "3c", 0, 0.5, 0.5], ["In", "1a", 0, 0, 0]], "relaxed_in": "r²SCAN", "starting_structure": "a measured one from the Crystallography Open Database"}, "ground_state": {"method": "r²SCAN", "program": "dft", "energy_above_hull_meV_per_atom": 13, "magnetic_order": "none"}, "notes_on_the_results": {"notes": ["The pair is Ag–In (2.96 Å), whose exchange takes 0.17 eV.", "The mean distance to the atoms that were nearest to each site goes from 2.96 to 2.99 Å with In on Ag's site (9 Ag and 3 In, which end at 2.92 to 3.11 Å) and from 2.96 to 2.94 Å with Ag on In's site (1 In and 11 Ag).", "A learned potential (PET-OMat) gave DFT its first guess, and found no other low minimum by pushing the atoms around this pair, leaving aside any in which it goes back.", "The remaining notes are on the crystal's structure and ground state.", "The crystal lies 13 meV per atom above another structure of this formula, one built by analogy with a form of Au₃In, in space group Pmmn."]}, "run_times": {"this_property": ["The learned potential PET-OMat, relaxations of a supercell with an antisite pair (48 atoms, 1 defect position): 23 s on 16 vCPUs (AMD EPYC).", "r²SCAN relaxation in a fixed cell, 2 runs (48 atoms, 3×3×3 k-mesh, 4 steps): 81 to 87 s each on 16 vCPUs.", "r²SCAN single point, 3 runs (48 atoms): from 1.9 min (3×3×3 k-mesh, spin-polarised) to 5.6 min (192 k-points) on 16 vCPUs (AMD EPYC), summing to 9.6 min.", "r²SCAN single point, 2 runs (4 atoms): 6 s (324 k-points) and 20 s (2,304 k-points) on 4 vCPUs (AMD EPYC).", "Together these used 3.4 vCPU-hours.", "Its runs, timed or not, include those on the perfect crystal."]}}